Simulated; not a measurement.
{"formula": "YbTe", "space_group": "Fm-3m", "property": "the optical frequencies, with the atoms that move in each", "method": {"name": "lattice dynamics at Γ, starting from the crystal as relaxed in rev-vdW-DF2", "program": "VASP 6.6.1", "run_in": "rev-vdW-DF2", "as_run": ["VASP calculated the vibrations at Γ from displacements in rev-vdW-DF2, for the relaxed crystal."], "in_general": "The harmonic frequencies at the zone centre of the primitive cell are calculated in the ground state's own method and magnetic order, for a metal or an insulator. They leave out the longitudinal shift, anharmonicity and the rest of the zone, so they can't show that a crystal is stable. Against 15 or more crystals' measurements, r²SCAN's and HSE06's highest frequency was typically 2 or 3% off, more if soft. Our DFT code gives the force constants, or VASP the forces on displaced atoms, from which our own scripts take them. The scripts impose the crystal's symmetry and the acoustic sum rule, and find the modes."}, "notes": ["VASP calculated the vibrations at Γ from displacements in rev-vdW-DF2, for the relaxed crystal."], "structure": {"cell": {"a": 6.231}, "sites": [["Yb", "4a", 0, 0, 0], ["Te", "4b", 0.5, 0.5, 0.5]], "relaxed_in": "rev-vdW-DF2", "starting_structure": "a measured one from the Crystallography Open Database"}, "values": {"lowest_optical_vibration_at_Γ_in_cm⁻¹": 120, "highest_vibration_at_Γ_without_the_longitudinal_shift_in_cm⁻¹": 120}, "notes_on_the_results": {"notes": ["Optical vibrations at Γ in cm⁻¹: 120 (×3). Its kinetic energy is 58% Te and 42% Yb.", "Each element's frequency in cm⁻¹, if one of its atoms moved in every primitive cell, all in step, with the other atoms held, as a root mean square over sites and directions: Yb 78 and Te 91. The root mean square of all the frequencies at Γ, with the three acoustic ones as zero, is 85 cm⁻¹."]}, "run_times": {"this_calculation": ["VASP, rev-vdW-DF2 forces in one displaced cell for Γ phonons, 2 runs (2 atoms, 15×15×15 k-mesh): 2.1 to 2.2 min each on 16 vCPUs."]}}